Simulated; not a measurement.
{"formula": "Ba2CuO3", "space_group": "Immm", "property": "pair of antisites", "of": {"defect": "Ba and Cu on each other's sites", "ends_as": "another defect, in which an exchanged atom lies far from the site that it was given", "charge": 0}, "method": {"name": "r²SCAN supercell, relaxed in a fixed cell", "program": "dft", "known_error": "It wasn't checked against measurement; in seven tests a larger cell changed it by up to 0.34 eV, and may change it by more where the two atoms aren't neighbours or leave their sites."}, "notes": ["Two nearby atoms of unlike elements, from among Ba and Cu, were exchanged in an antiferromagnetic supercell of 72 atoms that repeats every 11.2 Å, and all atoms were relaxed in the fixed cell.", "Only the neutral defect was calculated, though in a crystal with a gap a charged one may cost less.", "The remaining notes are on the crystal's structure and ground state.", "r²SCAN can choose the wrong magnetic order, or give one to a crystal that really has none."], "caution": "Some of these results are doubtful; see the notes after them.", "values": {"energy_to_exchange_two_nearby_atoms_eV": 3.32}, "structure": {"cell": {"a": 3.802, "b": 4.105, "c": 13.091}, "sites": [["Ba", "4i", 0, 0, 0.3544], ["Cu", "2a", 0, 0, 0], ["O", "2d", 0.5, 0, 0.5], ["O", "4i", 0, 0, 0.1469]], "relaxed_in": "r²SCAN", "starting_structure": "a calculated one from the Materials Project"}, "ground_state": {"method": "r²SCAN", "program": "dft", "energy_above_hull_meV_per_atom": 0, "magnetic_order": "antiferromagnetic"}, "notes_on_the_results": {"notes": ["The pair is Ba–Cu (3.38 Å), whose exchange takes 3.32 eV.", "The exchanged Cu ends 1.2 Å and the exchanged Ba ends 1.0 Å from the site that it was given, so the energy is that of what the swap turns into, and not of a plain pair of antisites. The distances that shorten by 0.4 Å or more, to under 3.6 Å, are 1 Ba–Cu from 3.80 to 3.05 Å, 1 Ba–Cu from 4.11 to 3.16 Å, 2 Cu–Cu from 3.38 to 2.55 Å, 1 Cu–O from 2.80 to 1.89 Å, 1 Cu–O from 2.69 to 1.90 Å, 1 Ba–O from 4.32 to 3.07 Å and 3 more, which may include new bonds. Besides, 1 Cu, 1 Ba and 1 O move by 0.7 to 1.2 Å.", "The exchanged atoms' moments: Cu +0.0 μB, against +0.4 on its own site. Each is counted in a sphere whose size follows the atom's shortest bond, so part of a change can come from that. The crystal's gap in r²SCAN is 0.94 eV, and the swap leaves 3.0 empty states in it, about 0.6 eV above the valence band.", "A learned potential (PET-OMat) gave DFT its first guess. It also pushed the atoms around this pair to look for other minima, and the lowest that it reached in that way led DFT to the form that counts. Also relaxed: the same pair from its first guess, 0.17 eV higher.", "The remaining notes are on the crystal's structure and ground state.", "Without a U, the gap in r²SCAN of a compound with moments on an open d shell can be several times too narrow."]}, "run_times": {"this_property": ["The learned potential PET-OMat, relaxations of a supercell with an antisite pair (72 atoms, 1 defect position): 38 s on 16 vCPUs (AMD EPYC).", "r²SCAN relaxation in a fixed cell, 3 runs (72 atoms, 6 k-points, spin-polarised): from 61 s (5 steps) to 1.9 min (8 steps) on 16 vCPUs (AMD EPYC), summing to 4.5 min.", "r²SCAN single point, 5 runs (72 atoms, spin-polarised): from 39 s (6 k-points) to 2.2 min (16 k-points) on 16 vCPUs (AMD EPYC), summing to 5.5 min.", "r²SCAN single point, 2 runs (12 atoms, spin-polarised): 10 s (36 k-points) and 17 s (96 k-points) on 4 vCPUs (AMD EPYC).", "Together these used 2.9 vCPU-hours.", "Its runs, timed or not, include those on the perfect crystal."]}}